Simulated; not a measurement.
{"formula": "Sc3ZnO", "space_group": "P6_3/m", "property": "a calculation that gave no result", "of": {"calculation": "magnetocrystalline anisotropy", "settings": {"functional": "r2SCAN", "self-consistent": false}}, "method": {"name": "magnetocrystalline anisotropy, for the crystal as relaxed in r²SCAN", "program": "dft"}, "notes": ["The remaining notes are on the crystal's structure and ground state.", "r²SCAN can give a metal moments that are too large, or that the real one lacks, and can choose the wrong order."], "caution": "The crystal's structure or ground state is in some doubt; see the notes after the results.", "structure": {"cell": {"a": 6.107, "c": 5.167}, "sites": [["Sc", "6h", 0.3364, 0.1336, 0.25], ["Zn", "2c", "1/3", "2/3", 0.25], ["O", "2b", 0, 0, 0]], "relaxed_in": "r²SCAN", "starting_structure": "a calculated one from the Alexandria database"}, "ground_state": {"method": "r²SCAN", "program": "dft", "energy_above_hull_meV_per_atom": 62, "magnetic_order": "ferromagnetic", "kind_of_order_is_decided_in_this_method": false}, "notes_on_the_results": {"notes": ["The anisotropy is not settled, since the spins' response to spin–orbit coupling could not be solved.", "The remaining notes are on the crystal's structure and ground state.", "The crystal lies 62 meV per atom above another structure of this formula, one from OQMD in space group Pm-3m.", "The magnetic order is undecided, since a rougher run with opposed spins, which are slight within the atomic spheres, ended near or below parallel spins and wasn't followed up."]}, "run_times": {"this_calculation": ["r²SCAN single point with force-theorem magnetic anisotropy, stopped by an error (10 atoms, 252 k-points, spin-polarised): 19 s on 16 vCPUs (AMD EPYC)."]}}